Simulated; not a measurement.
{"formula": "CaAl2", "space_group": "Fd-3m", "property": "relaxed structure and ground state", "method": {"name": "PBE+D3", "program": "dft", "in_general": "The crystal is relaxed with density functional theory in a plane-wave PAW code, using PBE+D3, with spin. That is PBE, a GGA functional, with the D3(BJ) correction for dispersion forces. DFT starts from a learned potential's guess (PET-MAD or PET-OMat) where that lies near the starting structure, and from the starting structure too where the guess goes far. A few collinear magnetic orders are tried wherever a moment survives, and the relaxation keeps the starting symmetry unless such an order lowers it. All this is at 0 K, for perfectly ordered crystals, without zero-point energy, spin–orbit coupling or a Hubbard U."}, "structure": {"origin_choice": 2, "cell": {"a": 7.9}, "sites": [["Ca", "8a", 0.125, 0.125, 0.125], ["Al", "16d", 0.5, 0.5, 0.5]], "relaxed_in": "PBE+D3", "starting_structure": "a measured one from the Crystallography Open Database", "before_relaxation": {"space_group": "Fd-3m", "origin_choice": 2, "cell": {"a": 8.02}, "sites": [["Ca", "8a", 0.125, 0.125, 0.125], ["Al", "16d", 0.5, 0.5, 0.5]]}}, "values": {"volume_Å3_per_atom": 20.55, "density_g_per_cm3": 2.53, "formation_energy_eV_per_atom": -0.346, "band_gap_eV": 0.0, "magnetic_order": "none"}, "measured": ["Measured at an unlisted temperature: a = 8.020 Å (Zeitschrift für Kristallographie 100, 540, 1939; COD 1010450). Cells that old were often given in kX units, and so may be 0.2% too short. The relaxed volume is 4.4% smaller."], "notes_on_the_results": {"notes": ["Relaxed CaAl₂: space group Fd-3m, 6 atoms in the primitive cell, 20.55 Å³ per atom, 2.53 g/cm³", "Neighbours: Ca has 12 Al at 3.28 Å and 4 Ca at 3.42 Å. Al has 6 Al at 2.79 Å and 6 Ca at 3.28 Å [icosahedron].", "Formation energy: −0.346 eV per atom, from fcc Ca (space group Fm-3m) and fcc Al (space group Fm-3m).", "Magnetism: no moments. No lower state came from starting with parallel or opposed spins.", "Band gap (PBE+D3): none, so it is a metal. The density of states at the Fermi level, averaged over about 0.1 eV, is 0.44 per eV per atom."]}, "run_times": {"this_calculation": ["PBE+D3 single point, 11 runs: from 1 s (6 atoms, 7×7×7 k-mesh, light settings) to 10 s (12 atoms, 216 k-points, spin-polarised, light settings) on 4 vCPUs, summing to 47 s.", "PBE+D3 relaxation (6 atoms, 7×7×7 k-mesh, 4 steps): 5 s on 4 vCPUs (AMD EPYC).", "PBE+D3 single point with band energies (6 atoms, 7×7×7 k-mesh, bands at 72 k-points): 2 s on 4 vCPUs (AMD EPYC).", "s-dftd3, D3 dispersion energies at several volumes (6 atoms): 2 s on 4 vCPUs (AMD EPYC).", "Together these used 3.7 vCPU-minutes."]}}